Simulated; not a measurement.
{"formula": "CaO2", "space_group": "I4/mmm", "property": "elastic stiffness", "method": {"name": "r²SCAN, from the stresses under small strains with the atoms relaxed, at 0 K", "program": "dft", "known_error": "In our tests of r²SCAN on semiconductors and insulators without moments, the bulk modulus was typically 6% from the measured one (167 crystals), and the shear modulus 4%, mostly too high (57)."}, "notes": ["The remaining notes are on the crystal's structure and ground state.", "A real form can lie above another if it is made at high pressure or temperature. DFT can also misrank two forms, as r²SCAN puts rutile above anatase, and hcp Co above bcc.", "The gap in r²SCAN is typically 20 to 30% too narrow, by our tests."], "caution": "Some of these results are doubtful; see the notes after them.", "values": {"bulk_modulus_GPa": null, "shear_modulus_GPa": null, "young_modulus_GPa": null, "poisson_ratio": null, "elastically_stable": null, "elastic_constants_GPa": null, "density_g_per_cm3": 3.33}, "measured": ["Measured: density 3.23 g/cm³."], "structure": {"cell": {"a": 3.268, "c": 6.734}, "sites": [["Ca", "2a", 0, 0, 0], ["O", "4e", 0, 0, 0.389]], "relaxed_in": "r²SCAN", "starting_structure": "a calculated one from the Materials Project"}, "ground_state": {"method": "r²SCAN", "program": "dft", "energy_above_hull_meV_per_atom": 80, "magnetic_order": "none"}, "notes_on_the_results": {"notes": ["Two cells with opposite strains lie on average 0.46 meV per atom lower than they would if their stress were linear in the strain, so the stresses give no reliable elastic constants. That happens where the structure is a shallow saddle at 0 K, so that a small strain of either sign tips its atoms off their places.", "A linear fit to the stresses all the same gives, in GPa, C₁₁ = 180, C₁₂ = 24.6, C₁₃ = 51.3, C₃₃ = 83.6, C₄₄ = −1.5, C₆₆ = 77.2 (atoms relaxed under strains of about 1%, x along a and y in the plane of a and b). By those the crystal would be mechanically unstable. These numbers may be far off, and don't count as results.", "The remaining notes are on the crystal's structure and ground state.", "The crystal lies 80 meV per atom above another structure of this formula, one from OQMD in space group C2/c."]}, "run_times": {"this_property": ["r²SCAN relaxation in a fixed cell for the elastic constants, 5 runs (3 atoms, 600 k-points): from 4 s (1 step) to 23 s (8 steps) on 4 vCPUs, summing to 67 s."]}}